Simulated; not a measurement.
{"formula": "Sr6Mn5O15", "space_group": "R32", "property": "magnetic ordering temperature, exchange couplings and magnons", "method": {"name": "r²SCAN linear response, with a classical Monte Carlo", "program": "The DFT code and UppASD 6.0.2"}, "notes": ["The spins are turned slightly, with all the electrons free to relax, and the energy is mapped on E = −Σ J e·e over pairs of unit vectors, so a positive J favours parallel spins.", "The magnons are from linear spin-wave theory without anisotropy.", "The response leaves out the U with which the crystal was relaxed.", "The Curie–Weiss temperature is much rougher than an ordering temperature, and can have the wrong sign where couplings compete.", "A coupling's neighbours are the number of such pairs that an atom of its first site has, on average.", "An element's sites are numbered as they come in the structure.", "The remaining notes are on the crystal's structure and ground state.", "In our tests on oxides, the gap in r²SCAN with a U missed measured ones by 0.5 eV on average, and was about as often too wide as too narrow.", "r²SCAN+U can choose the wrong magnetic order, or give one to a crystal that really has none."], "caution": "Some of these results are doubtful; see the notes after them.", "structure": {"cell": {"a": 9.561, "c": 12.683}, "sites": [["Sr", "9d", 0.3546, 0, 0], ["Sr", "9e", 0.6679, 0, 0.5], ["Mn", "3a", 0, 0, 0], ["Mn", "6c", 0, 0, 0.2057], ["Mn", "6c", 0, 0, 0.4037], ["O", "9e", 0.1523, 0, 0.5], ["O", "18f", 0.0116, 0.1635, 0.1246], ["O", "18f", 0.0095, 0.8484, 0.6868]], "relaxed_in": "r²SCAN+U (U = 1.7 eV on Mn)", "starting_structure": "a guess, made by putting other elements into another crystal's structure, and relaxing or resizing it with learned potentials"}, "values": {"neel_temperature_K": null, "mean_field_temperature_K": 475, "curie_weiss_temperature_K": -482, "model_keeps_the_order": true, "magnon_bandwidth_meV": 73, "fastest_magnon_speed_km_per_s": 17, "slowest_magnon_speed_km_per_s": 3.5, "mean_spins_with_what_they_induce_μB": {"Mn1": 4.79, "Mn2": 2.87, "Mn3": 2.91}, "chief_couplings": [{"pair": "Mn3–Mn3", "distance_Å": 2.44, "neighbours": 1, "spins": "opposed", "J_meV": -45.5}, {"pair": "Mn2–Mn3", "distance_Å": 2.51, "neighbours": 1, "spins": "opposed", "J_meV": -26.5}, {"pair": "Mn2–Mn3", "distance_Å": 5.57, "neighbours": 3, "spins": "opposed", "J_meV": -0.6}, {"pair": "Mn1–Mn2", "distance_Å": 2.61, "neighbours": 2, "spins": "opposed", "J_meV": -86.8}, {"pair": "Mn1–Mn3", "distance_Å": 5.12, "neighbours": 2, "spins": "parallel", "J_meV": -8.6}, {"pair": "Mn2–Mn2", "distance_Å": 5.22, "neighbours": 1, "spins": "parallel", "J_meV": -4.4}]}, "ground_state": {"method": "r²SCAN+U", "program": "dft", "energy_above_hull_meV_per_atom": 17, "magnetic_order": "antiferromagnetic"}, "notes_on_the_results": {"notes": ["In this calculation it is an insulator.", "All of one atom's couplings add up to: Mn1 +156, Mn2 +112, Mn3 +64.9 meV. In such a sum each counts as positive where it favours this order. The model fades them out between 7 and 14 Å, and each sum is of the faded ones, though the chief couplings are given whole. In the model, parallel spins lie 110 meV per spin above this order, with the structure held.", "In the model this order is stable against every small turn, so no spiral, canting or other order lies lower.", "In a classical Monte Carlo (UppASD) it orders at 43 K, against 475 K in mean field. Its couplings of over a twentieth of the strongest join the spins only into chains. The Monte Carlo's figure then rests on what little holds the order together, and on the shape of the sample that was simulated, so it isn't given as a value. Whether and where the real crystal orders would also depend on quantum fluctuations and on the anisotropy, which is left out.", "The response is on a k-mesh of 27 points, with a smearing of 0.05 eV.", "With the same couplings, quantum spins that all had one S would have mean-field and Curie–Weiss temperatures (S + 1)/S times as large as these classical ones. But the model's moments differ in size, and if the real spins do too, no such factor holds.", "For Cr, Mn, Fe and Ni, r²SCAN's couplings are usually too strong (judging by Alaei et al., arXiv:2504.15764). Classical spins order too low, which partly hides that in the temperature."]}, "run_times": {"this_property": ["r²SCAN single point (52 atoms, 3×3×3 k-mesh, spin-polarised, light settings): 18 s on 16 vCPUs (AMD EPYC).", "r²SCAN single point with exchange couplings (52 atoms, 3×3×3 k-mesh, spin-polarised): 17 min on 16 vCPUs (Intel Xeon).", "UppASD, classical Heisenberg Monte Carlo temperature scan with the model's ground state and spin waves (10 spins and 818 couplings per cell, supercells of some thousands of spins): 3.2 min on 2 vCPUs (AMD EPYC).", "Together these used 4.8 vCPU-hours."]}}